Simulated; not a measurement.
{"formula": "Cs2Li14Pb3O14", "space_group": "Immm", "property": "electric field gradients and quadrupole couplings", "method": {"name": "r²SCAN", "program": "dft", "known_error": "In our tests on 74 crystals, 83 quadrupole couplings of various elements lay typically 10% from the measured ones, and within 25% four times in five, though small ones can be far off."}, "notes": ["The gradients are for atoms at rest. Vzz is the tensor's principal value of largest size. A coupling is the size of eQVzz/h, for the isotope's tabulated quadrupole moment Q (Stone, IAEA, INDC(NDS)-0833, 2021). A site's number counts its element's sites in the structure's order.", "Spin–orbit coupling is left out, which can move the gradients at and beside Pb. In our tests it moved some heavy elements' by next to nothing, and Bi's in Bi₂Se₃ by over half.", "We haven't compared a gradient at Pb1 and Pb2 with measurement, so the known error doesn't cover it.", "The remaining notes are on the crystal's structure and ground state.", "The gap in r²SCAN is typically 20 to 30% too narrow, by our tests."], "caution": "Some of these results are doubtful; see the notes after them.", "structure": {"cell": {"a": 7.323, "b": 7.994, "c": 12.95}, "sites": [["Cs", "4e", 0.2665, 0, 0], ["Li", "4g", 0, 0.3432, 0], ["Li", "8l", 0, 0.3543, 0.2683], ["Li", "16o", 0.2273, 0.3451, 0.1352], ["Pb", "2c", 0.5, 0.5, 0], ["Pb", "4i", 0, 0, 0.2298], ["O", "4f", 0.2056, 0.5, 0], ["O", "8l", 0, 0.1847, 0.3722], ["O", "8l", 0, 0.2208, 0.1318], ["O", "8m", 0.2908, 0, 0.2506]], "relaxed_in": "r²SCAN", "starting_structure": "a calculated one from the Materials Cloud three-dimensional crystals database, as copied in the data set Massive Atomic Diversity"}, "values": {"sites": {"Cs": {"Vzz_1e21_V_per_m2": -7.29, "asymmetry": 0.03, "isotope": "133Cs", "quadrupole_coupling_size_MHz": 0.605, "highest_NQR_line_MHz": 0.13}, "Li1": {"Vzz_1e21_V_per_m2": 0.058, "asymmetry": 0.19, "Vzz_axis": "along a", "isotope": "7Li", "quadrupole_coupling_size_MHz": 0.056, "highest_NQR_line_MHz": 0.028}, "Li2": {"Vzz_1e21_V_per_m2": 0.128, "asymmetry": 0.16, "Vzz_axis": "at 83° to its shortest bond (to O)", "isotope": "7Li", "quadrupole_coupling_size_MHz": 0.123, "highest_NQR_line_MHz": 0.062}, "Li3": {"Vzz_1e21_V_per_m2": 0.171, "asymmetry": 0.94, "Vzz_axis": "at 81° to its shortest bond (to O)", "isotope": "7Li", "quadrupole_coupling_size_MHz": 0.165, "highest_NQR_line_MHz": 0.094}, "Pb1": {"Vzz_1e21_V_per_m2": 14.0, "asymmetry": 0.86}, "Pb2": {"Vzz_1e21_V_per_m2": -17.8, "asymmetry": 0.93}, "O1": {"Vzz_1e21_V_per_m2": 6.97, "asymmetry": 0.11, "isotope": "17O", "quadrupole_coupling_size_MHz": 4.31, "highest_NQR_line_MHz": 1.29}, "O2": {"Vzz_1e21_V_per_m2": -5.37, "asymmetry": 0.96, "isotope": "17O", "quadrupole_coupling_size_MHz": 3.33, "highest_NQR_line_MHz": 0.885}, "O3": {"Vzz_1e21_V_per_m2": 8.5, "asymmetry": 0.05, "isotope": "17O", "quadrupole_coupling_size_MHz": 5.26, "highest_NQR_line_MHz": 1.58}, "O4": {"Vzz_1e21_V_per_m2": 9.29, "asymmetry": 0.02, "isotope": "17O", "quadrupole_coupling_size_MHz": 5.75, "highest_NQR_line_MHz": 1.73}}}, "ground_state": {"method": "r²SCAN", "program": "dft", "energy_above_hull_meV_per_atom": 0, "magnetic_order": "none"}, "notes_on_the_results": {"notes": ["Where the asymmetry is near 1, Vzz's sign and axis say little."]}, "run_times": {"this_property": ["r²SCAN single point with electric field gradients (33 atoms, 5×5×5 k-mesh): 13 s on 16 vCPUs (AMD EPYC)."]}}